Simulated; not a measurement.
{"formula": "MgV3Ru4", "space_group": "P4/mmm", "property": "electric field gradients and quadrupole couplings", "method": {"name": "r²SCAN", "program": "dft", "known_error": "In our tests on 74 crystals, none a known magnet or with a U, 83 quadrupole couplings lay typically 10% from the measured ones, but small ones can be far off, and in four salts with nearly degenerate d orbitals Fe's Mössbauer splittings were mostly 1.6 to 3 times too large."}, "notes": ["The gradients are for atoms at rest. Vzz is the tensor's principal value of largest size. A coupling is the size of eQVzz/h, for the isotope's tabulated quadrupole moment Q (Stone, IAEA, INDC(NDS)-0833, 2021). A site's number counts its element's sites in the structure's order.", "The gradients are those of the magnetic state, whose order, uneven filling of the orbitals or slight distortion can give a site a gradient or an asymmetry that the structure's symmetry forbids. Where it makes a site's atoms differ, the largest is given. An NQR line leaves out the hyperfine field of that order, which would split it."], "caution": "Some of these results are doubtful; see the notes after them.", "structure": {"cell": {"a": 2.995, "c": 12.28}, "sites": [["Mg", "1a", 0, 0, 0], ["V", "1b", 0, 0, 0.5], ["V", "2g", 0, 0, 0.2498], ["Ru", "2h", 0.5, 0.5, 0.1438], ["Ru", "2h", 0.5, 0.5, 0.3801]], "relaxed_in": "r²SCAN", "starting_structure": "a guess, made by putting other elements into another crystal's structure, and relaxing or resizing it with learned potentials"}, "values": {"sites": {"Mg": {"Vzz_1e21_V_per_m2": 0.07, "asymmetry": 0.0, "isotope": "25Mg", "quadrupole_coupling_size_MHz": 0.354, "highest_NQR_line_MHz": 0.106}, "V1": {"Vzz_1e21_V_per_m2": 0.34, "asymmetry": 0.0, "Vzz_axis": "along c", "isotope": "51V", "quadrupole_coupling_size_MHz": 0.433, "highest_NQR_line_MHz": 0.093}, "V2": {"Vzz_1e21_V_per_m2": 0.75, "asymmetry": 0.0, "Vzz_axis": "along c", "isotope": "51V", "quadrupole_coupling_size_MHz": 0.947, "highest_NQR_line_MHz": 0.203}, "Ru1": {"Vzz_1e21_V_per_m2": 1.07, "asymmetry": 0.0, "isotope": "101Ru", "quadrupole_coupling_size_MHz": 11.9, "highest_NQR_line_MHz": 3.58}, "Ru2": {"Vzz_1e21_V_per_m2": -1.87, "asymmetry": 0.0, "isotope": "101Ru", "quadrupole_coupling_size_MHz": 20.8, "highest_NQR_line_MHz": 6.25}}}, "ground_state": {"method": "r²SCAN", "program": "dft", "energy_above_hull_meV_per_atom": 4, "magnetic_order": "ferromagnetic", "kind_of_order_is_decided_in_this_method": false}, "notes_on_the_results": {"notes": ["By Löwdin's projections, V1's d orbitals hold 3.80 electrons, and dxy + dx²−y² − (dxz + dyz)/2 − dz² is +0.01, with z along the axis of Vzz; V2's d orbitals hold 3.80 electrons, and dxy + dx²−y² − (dxz + dyz)/2 − dz² is +0.05, with z along the axis of Vzz. These counts move charge from anions to cations, so they compare only between sites with like neighbours, and to about 0.03 electron. A positive imbalance makes Vzz more positive, but uneven p orbitals, which aren't counted, often outweigh it.", "At Mg, Ru1 and Ru2, a coarser mesh of k-points may change the gradient by up to a quarter, or by 0.04 × 10²¹ V/m² where it is small.", "The remaining notes are on the crystal's structure and ground state.", "The magnetic order is undecided, since the lowest states are too close to rank with confidence. DFT often gives a metal weak moments that the real one lacks, so this one's may not be real."]}, "run_times": {"this_property": ["r²SCAN single point with electric field gradients, 2 runs (8 atoms, spin-polarised): 39 s (1,734 k-points) and 71 s (3,610 k-points) on 16 vCPUs (AMD EPYC).", "r²SCAN single point (8 atoms, 784 k-points, spin-polarised): 90 s on 4 vCPUs (AMD EPYC).", "Together these used 35 vCPU-minutes."]}}